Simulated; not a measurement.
{"formula": "BaY2MgO5", "space_group": "Immm", "property": "Seebeck coefficient against doping and temperature", "of": {"carriers": "holes"}, "method": {"name": "Boltzmann equation at a constant relaxation time, on HSE06's bands with spin–orbit coupling, as our own script fitted them to its levels and r²SCAN's", "program": "The DFT code and BoltzTraP2 26.3.1", "known_error": "In our only tests with gaps over 1 eV in r²SCAN, on three oxides and TiCoSb, whose gaps reach 2.2 eV, it fell short of all 14 measured coefficients, typically by a third."}, "notes": ["BoltzTraP2 interpolated the bands from 245 k-points that symmetry leaves distinct, and misses further points near the edges by about 2 meV.", "Each mass is that of one parabolic band with as many holes and the same conductivity or Seebeck coefficient.", "The values without an axis are for grains of all orientations side by side.", "While one sign of carrier conducts, the coefficient depends on how the relaxation time changes with energy, and not on its length. The second set of values has scattering in proportion to the density of states, which in doped crystals missed measurements by more, nearly always falling short, and sometimes had the wrong sign.", "Doping only moves the Fermi level in the static crystal's bands, which is crude at 10²¹ per cm³. Phonon drag and polarons are left out, and whether the crystal can be so doped or so heated isn't calculated.", "The remaining notes are on the crystal's structure and ground state.", "The gap in r²SCAN is typically 20 to 30% too narrow, by our tests."], "caution": "Some of these results are doubtful; see the notes after them.", "structure": {"cell": {"a": 3.769, "b": 5.78, "c": 11.361}, "sites": [["Ba", "2a", 0, 0, 0], ["Y", "4j", 0.5, 0, 0.2953], ["Mg", "2c", 0.5, 0.5, 0], ["O", "2d", 0.5, 0, 0.5], ["O", "8l", 0, 0.2398, 0.3514]], "relaxed_in": "r²SCAN", "starting_structure": "a calculated one, made by putting other elements into a structure from the Materials Project or the Crystallography Open Database and relaxing it with the learned potential PET-OMat"}, "values": {"net_doping_per_cm3": [1e+18, 1e+19, 1e+20, 1e+21], "seebeck_coefficient_microvolt_per_K": {"300 K": [745, 546, 348, 152], "600 K": [804, 606, 408, 210], "900 K": [842, 643, 445, 248]}, "seebeck_coefficient_with_scattering_by_density_of_states_microvolt_per_K": {"300 K": [722, 524, 328, 145], "600 K": [786, 588, 390, 192], "900 K": [818, 620, 421, 223]}, "seebeck_coefficient_by_axis_microvolt_per_K": {"a": {"300 K": [712, 514, 316, 126], "600 K": [812, 614, 417, 231], "900 K": [880, 683, 485, 293]}, "b": {"300 K": [749, 551, 353, 155], "600 K": [803, 604, 406, 207], "900 K": [834, 636, 437, 239]}, "c": {"300 K": [736, 538, 340, 145], "600 K": [814, 616, 419, 226], "900 K": [873, 675, 477, 283]}}, "conductivity_over_relaxation_time_1e18_per_ohm_m_s": {"300 K": [0.014, 0.14, 1.4, 13], "600 K": [0.012, 0.12, 1.2, 11], "900 K": [0.01, 0.1, 1.0, 9.7]}, "conductivity_over_relaxation_time_by_axis_1e18_per_ohm_m_s": {"a": {"300 K": [0.0039, 0.039, 0.38, 3.0], "600 K": [0.0029, 0.029, 0.29, 2.7], "900 K": [0.0027, 0.027, 0.27, 2.7]}, "b": {"300 K": [0.036, 0.36, 3.6, 34], "600 K": [0.03, 0.3, 3.0, 29], "900 K": [0.025, 0.25, 2.5, 24]}, "c": {"300 K": [0.0036, 0.036, 0.36, 3.2], "600 K": [0.0029, 0.029, 0.29, 2.8], "900 K": [0.0028, 0.028, 0.27, 2.7]}}, "fermi_level_below_the_valence_band_top_eV": {"300 K": [-0.17, -0.11, -0.05, 0.03], "600 K": [-0.38, -0.26, -0.14, -0.01], "900 K": [-0.61, -0.43, -0.26, -0.07]}, "conductivity_mass_in_electron_masses": {"300 K": [1.9, 1.9, 2.0, 2.1], "600 K": [2.4, 2.4, 2.4, 2.5], "900 K": [2.8, 2.8, 2.8, 2.9]}, "seebeck_mass_in_electron_masses": {"300 K": [7.0, 7.0, 6.9, 6.2], "600 K": [5.6, 5.6, 5.5, 5.3], "900 K": [4.9, 4.9, 4.9, 4.8]}, "highest_power_factor_over_relaxation_time_1e10_W_per_m_K2_s": {"300 K": 32, "600 K": 50, "900 K": 60}, "doping_at_that_power_factor_per_cm3": {"300 K": 7e+20, "600 K": 1e+21, "900 K": 1e+21}, "seebeck_coefficient_at_that_power_factor_microvolt_per_K": {"300 K": 178, "600 K": 210, "900 K": 248}, "gap_of_these_bands_eV": 4.48}, "ground_state": {"method": "r²SCAN", "program": "dft", "energy_above_hull_meV_per_atom": 21, "magnetic_order": "none"}, "notes_on_the_results": {"notes": ["The bands are r²SCAN's, corrected by a fit to HSE06's own levels at 55 k-points. Near the edges the fit misses a point that is left out of it by about 2 meV, on average.", "The bands have a gap of 4.48 eV, against a gap of 3.48 eV in r²SCAN with spin–orbit coupling.", "Within 0.3 eV of their top, the valence bands have maxima at the zone-boundary point k = (0, 0, 1) (one valley), at a point near k = (0.3, 0, 0.76) (2 valleys), at a point near k = (0.16, 0, 0.99) (2 valleys, 0.10 eV lower), at Γ (one valley, 0.12 eV lower) and further off at other points. Here k is in the reciprocal axes of the conventional cell. Valleys with a barrier of under 15 meV between them count as one.", "The highest power factor is sought among the dopings of 10¹⁷ to 10²¹ per cm³ that give the coefficient the carriers' own sign, and leave the Fermi level within 0.5 eV of the gap. At 600 and 900 K it is still rising at one of those limits."]}, "run_times": {"this_property": ["r²SCAN+SOC single point with band energies, 3 runs (9 atoms, 64 k-points): from 6 s (bands at 24 k-points) to 21 s (bands at 179 k-points) on 16 vCPUs (AMD EPYC), summing to 39 s.", "r²SCAN+SOC single point with band energies, 2 runs (9 atoms, 64 k-points): 13 s (bands at 13 k-points) and 14 s (bands at 15 k-points) on 4 vCPUs (AMD EPYC).", "Gaussian-process model of a hybrid's correction to the bands, 3 runs: 1 to 2 s each on 4 vCPUs (AMD EPYC), summing to 5 s.", "HSE06+SOC single point with band energies, 2 runs (9 atoms, 48 k-points, light settings): 32 s (bands at 18 k-points) and 64 s (bands at 22 k-points) on 16 vCPUs.", "BoltzTraP2, band interpolation and Boltzmann transport (9 atoms, 8 bands, 245 irreducible k-points): 7 s on 4 vCPUs (AMD EPYC).", "BoltzTraP2, band interpolation and search for valleys (9 atoms, 8 bands, 245 irreducible k-points): 4 s on 4 vCPUs (AMD EPYC).", "Together these used 39 vCPU-minutes."]}}